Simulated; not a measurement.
{"formula": "La2Rh3ZnAs4", "space_group": "P-4m2", "property": "plasma frequency and Fermi velocity", "method": {"name": "r²SCAN", "program": "The DFT code and BoltzTraP2 26.3.1", "known_error": "In our tests on 28 metals, its plasma frequencies missed the measured ones by 13% in the median and were mostly too high, most of all in the magnets Fe and FeSn, at 1.7 and 2.6 times the measured."}, "notes": ["BoltzTraP2 interpolated the bands from 276 irreducible k-points. The sums over the Fermi surface are at 300 K, without spin–orbit coupling. The plasma frequency is Drude's, unscreened. All electrons are taken to have one mean free path λ, which isn't calculated. Correlations that make electrons heavier are left out."], "structure": {"cell": {"a": 4.344, "c": 10.041}, "sites": [["La", "2g", 0, 0.5, 0.2578], ["Rh", "1a", 0, 0, 0], ["Rh", "2g", 0, 0.5, 0.6147], ["Zn", "1b", 0.5, 0.5, 0], ["As", "1c", 0.5, 0.5, 0.5], ["As", "1d", 0, 0, 0.5], ["As", "2g", 0, 0.5, 0.8609]], "relaxed_in": "r²SCAN", "starting_structure": "a calculated one from the Alexandria database"}, "values": {"plasma_frequency_eV": 3.92, "rms_fermi_velocity_1e5_m_per_s": 5.49, "resistivity_times_mean_free_path_1e-16_ohm_m2": 18.6, "lowest_plasma_frequency_eV": 2.81, "highest_plasma_frequency_eV": 4.37, "resistivity_times_mean_free_path_along_best_axis_1e-16_ohm_m2": 15.6, "resistivity_times_mean_free_path_along_worst_axis_1e-16_ohm_m2": 30.1}, "ground_state": {"method": "r²SCAN", "program": "dft", "energy_above_hull_meV_per_atom": 73, "magnetic_order": "none"}, "notes_on_the_results": {"notes": ["The plasma frequency is 4.37 eV in the ab plane and 2.81 along c, with a root mean square of 3.92. On their own k-mesh, these sums have 0.37 states per eV and atom at the Fermi level.", "The resistivity times λ is 15.6 × 10⁻¹⁶ Ω m² in the ab plane and 30.1 along c, with a harmonic mean of 18.6."]}, "run_times": {"this_property": ["r²SCAN single point with band energies (10 atoms, 256 k-points, bands at 50 k-points): 27 s on 4 vCPUs (AMD EPYC).", "r²SCAN single point with band energies, 4 runs (10 atoms, 256 k-points): from 19 s (bands at 126 k-points) to 36 s (bands at 320 k-points) on 16 vCPUs (AMD EPYC), summing to 1.8 min.", "BoltzTraP2, band interpolation and Boltzmann transport, 3 runs (10 atoms, 5 bands): from 4 s (50 irreducible k-points) to 5 s (276 irreducible k-points) on 4 vCPUs (AMD EPYC), summing to 13 s.", "Together these used 31 vCPU-minutes."]}}